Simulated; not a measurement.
{"formula": "Sc2Pt4GaSi3", "space_group": "P-4m2", "property": "relaxed structure and formation energy", "method": {"name": "r²SCAN", "program": "dft", "known_error": "On alloys and other crystals with few anions or none in our tests, it missed measured formation enthalpies by 0.05 eV per atom and volumes by 1.5% on average. Its competing phases and elements may have used any of our builds. Put on one zero, their energies agreed within 0.13 meV per atom in nine of ten, but about one magnetic run in fifty ended in another state."}, "notes": ["A learned potential took the relaxation's first steps, and DFT finished it. No distortion of lower symmetry was looked for, except any that an order of spins or orbitals brings, so the crystal may be unstable against one.", "The values with spin–orbit coupling rest on a further run, with no atom moved. All the others leave it out.", "The hull is built from a list of measured and predicted phases of these elements, in the same method. Most of those were relaxed by a learned potential and then loosely by DFT, which in a few left the potential's cell as it was.", "In our tests the cohesive energies of 22 transition metals missed by 0.4 eV per atom on average, and a compound carries its elements' errors in proportion.", "The states at the Fermi level are averaged over about 0.1 eV.", "A label such as Pt1 counts that element's sites, in the structure's order.", "The formation energy is relative to hcp Sc (ferromagnetic in r²SCAN, unlike the real metal; the moments lower that metal by about 40 meV per Sc atom), fcc Pt, α-Ga and diamond Si.", "Our list of phases has no other structure of this formula, so none was compared."], "values": {"formation_energy_eV_per_atom": -1.008, "energy_above_hull_meV_per_atom": 70, "cohesive_energy_eV_per_atom": 5.77, "band_gap_eV": 0.0, "states_at_fermi_level_per_eV_per_atom": 0.5, "unenhanced_sommerfeld_coefficient_mJ_per_K2_per_mol_of_atoms": 1.18, "density_g_per_cm3": 10.37, "volume_Å3_per_atom": 16.4, "magnetic_order": "none", "formation_energy_with_spin_orbit_eV_per_atom": -1.0, "band_gap_with_spin_orbit_eV": 0.0, "states_at_fermi_level_with_spin_orbit_per_eV_per_atom": 0.48, "dimensions_of_bonding": 3, "is_polar": false, "nearest_neighbours_Å": {"Pt–Si": 2.29, "Pt–Ga": 2.49, "Sc–Si": 2.99}, "neighbours": {"Sc": "6 Si (4 at 2.99 and 2 at 3.37 Å), 8 Pt (4 at 3.03 and 4 at 3.23 Å) and 2 Ga at 3.37 Å", "Pt1 and Pt2": "4 Si at 2.46 Å, 4 Pt at 2.78 Å and 4 Sc at 3.23 Å [distorted cuboctahedron]", "Pt3": "3 Si (1 at 2.29 and 2 at 2.49 Å), 2 Ga at 2.49 Å and 4 Sc at 3.03 Å", "Ga": "4 Pt at 2.49 Å, 4 Si at 2.78 Å and 4 Sc at 3.37 Å [distorted cuboctahedron]", "Si1": "4 Pt at 2.49 Å, 4 Ga at 2.78 Å and 4 Sc at 3.37 Å [distorted cuboctahedron]", "Si2": "5 Pt (1 at 2.29 and 4 at 2.46 Å) and 4 Sc at 2.99 Å"}, "shortest_distances_of_other_pairs_Å": {"Sc–Sc": 3.93, "Ga–Ga": 3.93, "Si–Si": 3.93}, "lowest_mixture_of_other_formulas": [{"formula": "Sc5Pt9Si7", "space_group": "P-6", "share_of_atoms": 0.7, "formation_energy_eV_per_atom": -1.187, "structure_is_from": "the Materials Project"}, {"formula": "PtGa2", "space_group": "Fm-3m", "share_of_atoms": 0.1, "formation_energy_eV_per_atom": -0.63, "structure_is_from": "the Materials Project"}, {"formula": "PtGaSi", "space_group": "P4/nmm", "share_of_atoms": 0.1, "formation_energy_eV_per_atom": -0.57, "structure_is_from": "OQMD"}, {"formula": "ScPtSi", "space_group": "Pnma", "share_of_atoms": 0.1, "formation_energy_eV_per_atom": -1.272, "structure_is_from": "the Materials Project"}], "energy_above_that_mixture_meV_per_atom": 70}, "structure": {"cell": {"a": 3.933, "c": 10.605}, "sites": [["Sc", "2g", 0, 0.5, 0.2421], ["Pt", "1a", 0, 0, 0], ["Pt", "1b", 0.5, 0.5, 0], ["Pt", "2g", 0, 0.5, 0.6443], ["Ga", "1c", 0.5, 0.5, 0.5], ["Si", "1d", 0, 0, 0.5], ["Si", "2g", 0, 0.5, 0.8606]], "relaxed_in": "r²SCAN", "before_relaxation": {"source": "a calculated one from the Alexandria database", "space_group": "P-4m2", "cell": {"a": 3.969, "c": 10.638}, "sites": [["Sc", "2g", 0, 0.5, 0.2401], ["Pt", "1a", 0, 0, 0], ["Pt", "1b", 0.5, 0.5, 0], ["Pt", "2g", 0, 0.5, 0.6442], ["Ga", "1c", 0.5, 0.5, 0.5], ["Si", "1d", 0, 0, 0.5], ["Si", "2g", 0, 0.5, 0.861]]}}, "notes_on_the_results": {"notes": ["No lower state came from starting with parallel or opposed spins."]}, "run_times": {"relaxation_and_ground_state": ["The learned potential PET-MAD, first guess at the structure, which DFT may not use (10 atoms): 12 s on 4 vCPUs (Intel Xeon).", "r²SCAN single point, 11 runs: from 9 s (10 atoms, 64 k-points, spin-polarised) to 51 s (20 atoms, 98 k-points, spin-polarised, light settings) on 4 vCPUs (AMD EPYC), summing to 3.6 min.", "r²SCAN single point, 2 runs (20 atoms, spin-polarised, light settings): 18 s (100 k-points) and 19 s (128 k-points) on 16 vCPUs.", "r²SCAN relaxation (10 atoms, 256 k-points, 5 steps): 11 s on 16 vCPUs (AMD EPYC).", "r²SCAN single point with band energies (10 atoms, 294 k-points, bands at 149 k-points): 13 s on 16 vCPUs (Intel Xeon).", "r²SCAN single point with density of states (10 atoms, 128 k-points, 1,024-point k-mesh for the density of states): 24 s on 4 vCPUs (AMD EPYC).", "r²SCAN+SOC single point with density of states (10 atoms, 128 k-points, 1,024-point k-mesh for the density of states): 22 s on 16 vCPUs (AMD EPYC).", "Together these used 39 vCPU-minutes."]}}